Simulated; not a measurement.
{"material": "TiN(001) on WSi₂(001) (molybdenum disilicide structure)", "family": "metal films on silicides and a germanide", "design": {"metal": "TiN(001)", "substrate": "WSi2(001)"}, "interface": "TiN(001) on WSi₂(001) (molybdenum disilicide structure)", "metal_structure": "rock salt", "model": "A clean film on a clean face, at 0 K. It is strained to a common cell with at least six of its atoms to a layer, and never to a smaller one or a multiple of that, even where the two lattices match, so it usually meets the face at many different sites. The work of adhesion is the work to part them, or twice the metal's surface energy if that is less. The contact angle follows from it by the Young–Dupré equation.", "method": "r²SCAN+rVV10 with PAW at 450 eV, in the DFT code. The learned potential PET-MAD searched for the face's reconstruction and the film's placing, and DFT relaxed the lowest that it found, with the ceramic's lower half held and the film's outer layers rigid. There is no dipole correction. The metal's surface energy is for the film's own strain, by r²SCAN+rVV10, with its own PAW datasets and a smooth cutoff centred on 510 eV. The crystal was strained in the plane as the film is, and its planes' spacing was relaxed. A slab of eight such planes, with one cell in the plane and so no room to reconstruct, was relaxed, and counted from that crystal. With no strain that method gives 1.77 J/m², against 1.78 at 450 eV in the DFT code. Each material's crystal, the ceramic's surface energy and an insulator's band edges were calculated once beforehand, and aren't among this design's timed runs. The crystals and edges are from the DFT code, and a surface energy whose method isn't given above is from the DFT code.", "check_against_measurements": {"summary": "No measurement of wetting was found for these crystals, so the values are unchecked. On insulating oxides and halides, the same method's changes were 0.73 J/m² off, against 0.84 for predicting none.", "properties": {}}, "warnings": ["The film is perfectly ordered, and none of its elements is let gather at a face. Its contact angle is only formal."], "caution": "Some of these results are doubtful; see the notes after them.", "work_of_adhesion_J_per_m2": 2.0, "work_to_part_J_per_m2": 2.0, "work_to_part_before_sides_relax_J_per_m2": 3.49, "work_to_part_by_PET_MAD_J_per_m2": 1.08, "given_back_as_sides_relax_J_per_m2": {"film": 1.41, "ceramic": 0.07}, "contact_angle_degrees": 73, "metal_surface_energy_J_per_m2": 1.54, "ceramic_surface_energy_mean_of_both_faces_J_per_m2": 2.97, "first_layer_above_highest_ceramic_atom_angstrom": 2.31, "first_layer_to_nearest_ceramic_atom": {"N–Si": {"least_angstrom": 1.86, "mean_angstrom": 2.79, "film_atoms": 5, "film_atoms_near_the_least": 1, "near_means_within_angstrom": 0.35}, "N–W": {"least_angstrom": 3.86, "mean_angstrom": 4.0, "film_atoms": 5, "film_atoms_near_the_least": 5, "near_means_within_angstrom": 0.35}, "Ti–Si": {"least_angstrom": 2.53, "mean_angstrom": 2.63, "film_atoms": 5, "film_atoms_near_the_least": 5, "near_means_within_angstrom": 0.35}, "Ti–W": {"least_angstrom": 3.29, "mean_angstrom": 3.78, "film_atoms": 5, "film_atoms_near_the_least": 2, "near_means_within_angstrom": 0.35}}, "in_the_top_angstrom_of_a_cell_of_the_bare_face": "1 Si", "area_angstrom2": 41.1, "film_principal_strains": [-0.0404, -0.0404], "angle_as_laid_between_film_shortest_in_plane_bond_and_face_shortest_repeat_degrees": 18.4, "k_mesh": [4, 4, 1], "crystals": ["WSi₂ is indexed in I4/mmm, with a = 3.205 Å, c = 7.796 Å, as DFT relaxed it. It started from the Crystallography Open Database's entry 1532195, which PET-MAD relaxed first."], "structure_relaxed_by_PET_MAD": {"cell_angstrom": [[6.411, 0.0, 0.0], [0.0, 6.411, 0.0], [0.0, 0.0, 30.405]], "elements": ["Si", "Si", "Si", "Si", "W", "W", "W", "W", "Si", "Si", "Si", "Si", "Si", "Si", "Si", "Si", "W", "W", "W", "W", "Si", "Si", "Si", "Si", "Si", "Si", "Si", "Si", "W", "W", "W", "W", "Si", "Si", "Si", "Si", "Ti", "Ti", "Ti", "Ti", "Ti", "N", "N", "N", "N", "N", "Ti", "Ti", "Ti", "Ti", "Ti", "N", "N", "N", "N", "N", "Ti", "Ti", "Ti", "Ti", "Ti", "N", "N", "N", "N", "N", "Ti", "Ti", "Ti", "Ti", "Ti", "N", "N", "N", "N", "N"], "positions_angstrom": [[1.602, 1.603, 5.5], [1.602, 4.808, 5.5], [4.808, 1.603, 5.5], [4.808, 4.808, 5.5], [6.411, 0.0, 6.761], [6.411, 3.206, 6.761], [3.205, 0.0, 6.761], [3.205, 3.206, 6.761], [1.603, 1.603, 8.028], [1.603, 4.808, 8.028], [4.808, 1.603, 8.028], [4.808, 4.808, 8.028], [0.0, 0.0, 9.328], [0.0, 3.206, 9.328], [3.205, 0.0, 9.328], [3.205, 3.206, 9.328], [1.603, 1.603, 10.631], [1.603, 4.808, 10.631], [4.808, 1.603, 10.631], [4.808, 4.808, 10.631], [6.409, 0.003, 11.938], [6.411, 3.203, 11.928], [3.207, 0.003, 11.938], [3.21, 3.205, 11.935], [1.624, 1.597, 13.257], [1.612, 4.811, 13.263], [4.795, 1.588, 13.286], [4.797, 4.82, 13.256], [6.41, 6.403, 14.516], [6.418, 3.194, 14.474], [3.18, 6.414, 14.555], [3.222, 3.224, 14.545], [1.574, 1.695, 15.798], [1.559, 4.702, 15.869], [4.788, 1.602, 15.883], [4.904, 4.802, 15.794], [3.582, 3.991, 17.85], [0.963, 2.692, 18.406], [4.774, 1.454, 18.528], [2.226, 6.651, 17.814], [6.036, 5.295, 18.385], [2.893, 2.123, 18.502], [0.343, 0.78, 18.472], [4.07, 5.912, 18.457], [1.554, 4.641, 17.714], [5.428, 3.362, 18.508], [5.428, 3.369, 20.612], [2.869, 2.084, 20.607], [0.327, 0.785, 20.591], [4.129, 5.911, 20.572], [1.61, 4.654, 20.788], [3.504, 4.005, 20.635], [0.959, 2.733, 20.555], [4.796, 1.43, 20.616], [2.232, 6.559, 20.635], [6.088, 5.281, 20.547], [3.511, 4.001, 22.792], [0.947, 2.719, 22.792], [4.793, 1.437, 22.792], [2.229, 6.565, 22.792], [6.076, 5.283, 22.792], [2.87, 2.078, 22.792], [0.306, 0.796, 22.792], [4.152, 5.924, 22.792], [1.588, 4.642, 22.792], [5.434, 3.36, 22.792], [5.434, 3.36, 24.905], [2.87, 2.078, 24.905], [0.306, 0.796, 24.905], [4.152, 5.924, 24.905], [1.588, 4.642, 24.905], [3.511, 4.001, 24.905], [0.947, 2.719, 24.905], [4.793, 1.437, 24.905], [2.229, 6.565, 24.905], [6.076, 5.283, 24.905]]}, "structure_relaxed_by_DFT": {"cell_angstrom": [[6.411, 0.0, 0.0], [0.0, 6.411, 0.0], [0.0, 0.0, 30.405]], "elements": ["Si", "Si", "Si", "Si", "W", "W", "W", "W", "Si", "Si", "Si", "Si", "Si", "Si", "Si", "Si", "W", "W", "W", "W", "Si", "Si", "Si", "Si", "Si", "Si", "Si", "Si", "W", "W", "W", "W", "Si", "Si", "Si", "Si", "Ti", "Ti", "Ti", "Ti", "Ti", "N", "N", "N", "N", "N", "Ti", "Ti", "Ti", "Ti", "Ti", "N", "N", "N", "N", "N", "Ti", "Ti", "Ti", "Ti", "Ti", "N", "N", "N", "N", "N", "Ti", "Ti", "Ti", "Ti", "Ti", "N", "N", "N", "N", "N"], "positions_angstrom": [[1.602, 1.603, 5.5], [1.602, 4.808, 5.5], [4.808, 1.603, 5.5], [4.808, 4.808, 5.5], [6.411, 0.0, 6.761], [6.411, 3.206, 6.761], [3.205, 0.0, 6.761], [3.205, 3.206, 6.761], [1.603, 1.603, 8.028], [1.603, 4.808, 8.028], [4.808, 1.603, 8.028], [4.808, 4.808, 8.028], [0.0, 0.0, 9.328], [0.0, 3.206, 9.328], [3.205, 0.0, 9.328], [3.205, 3.206, 9.328], [1.603, 1.603, 10.631], [1.603, 4.808, 10.631], [4.808, 1.603, 10.631], [4.808, 4.808, 10.631], [6.416, 0.004, 11.952], [6.409, 3.202, 11.938], [3.206, -0.002, 11.955], [3.215, 3.208, 11.946], [1.637, 1.599, 13.253], [1.609, 4.808, 13.242], [4.794, 1.577, 13.272], [4.81, 4.834, 13.253], [6.427, 6.4, 14.524], [6.427, 3.182, 14.468], [3.166, 6.406, 14.586], [3.245, 3.245, 14.549], [1.592, 1.737, 15.788], [1.555, 4.675, 15.856], [4.774, 1.613, 15.877], [4.918, 4.827, 15.785], [3.526, 4.005, 17.738], [0.933, 2.691, 18.295], [4.731, 1.464, 18.427], [2.182, 6.624, 17.721], [6.0, 5.275, 18.274], [2.853, 2.116, 18.44], [0.302, 0.779, 18.417], [4.024, 5.907, 18.418], [1.526, 4.63, 17.715], [5.37, 3.357, 18.466], [5.38, 3.37, 20.51], [2.82, 2.082, 20.488], [0.286, 0.784, 20.481], [4.082, 5.905, 20.478], [1.56, 4.647, 20.677], [3.453, 3.998, 20.569], [0.901, 2.732, 20.478], [4.761, 1.42, 20.545], [2.186, 6.558, 20.574], [6.038, 5.283, 20.467], [3.467, 3.996, 22.709], [0.903, 2.714, 22.709], [4.749, 1.432, 22.709], [2.185, 6.561, 22.709], [6.031, 5.279, 22.709], [2.826, 2.073, 22.71], [0.262, 0.791, 22.71], [4.108, 5.92, 22.71], [1.544, 4.638, 22.71], [5.39, 3.355, 22.71], [5.39, 3.355, 24.822], [2.826, 2.073, 24.822], [0.262, 0.791, 24.822], [4.108, 5.92, 24.822], [1.544, 4.638, 24.822], [3.467, 3.996, 24.822], [0.903, 2.714, 24.822], [4.749, 1.432, 24.822], [2.185, 6.561, 24.822], [6.031, 5.279, 24.822]]}, "notes_on_the_results": {"warnings": ["The first layer has been pulled out of shape. For 2 of its 5 Ti and 1 of its 5 N, the nearest atom of the film's other layers is 2.83 to 2.96 Å away, against 2.11 Å as it was laid. Parting the film just behind that layer wasn't calculated.", "To fit the cell, the film's area is reduced by over 5%. The metal's surface energy is that strained film's. The comparison with measurements used unstrained ones, so it doesn't test this one.", "The work to part, the contact angle and any cap on the work of adhesion are the strained film's too. A thick film or a drop would shed the strain, and its values would need a less strained cell."]}, "run_times": ["search of a film's placings with PET-MAD (76 atoms): 73 s on 16 vCPUs (AMD EPYC).", "r²SCAN+rVV10 relaxation of a slab, 5 runs (36 to 76 atoms): 18 to 920 s each on 16 vCPUs (AMD EPYC, Intel Xeon).", "r²SCAN+rVV10 relaxation of a metal's crystal and slab, 2 runs (16 atoms): 81 to 122 s each on 16 vCPUs (Intel Xeon)."]}